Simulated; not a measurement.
{"formula": "BaSr2Re2O9", "space_group": "R-3m", "property": "band gap", "method": {"name": "HSE06, without phonons or spin–orbit coupling", "program": "dft", "known_error": "We have no test on such magnets, and in our tests on 44 magnetic insulators of 3d metals HSE06 missed the measured gap by 0.7 eV on average."}, "notes": ["Whether the gap is direct is judged in the zone of the magnetic cell, which is twice as large as the crystal's primitive cell and folds its bands.", "HSE06 with spin–orbit coupling isn't set up here for magnets.", "Spin–orbit coupling, which is left out, may change this gap.", "An atomic sphere holds only a third to three quarters of a 4d or 5d ion's spin.", "The remaining notes are on the crystal's structure and ground state.", "Without a U, r²SCAN can turn an insulating oxide or halide with moments into a metal.", "r²SCAN can give a metal moments that are too large, or that the real one lacks, and can choose the wrong order."], "caution": "Some of these results are doubtful; see the notes after them.", "structure": {"cell": {"a": 5.602, "c": 20.121}, "sites": [["Ba", "3a", 0, 0, 0], ["Sr", "6c", 0, 0, 0.2083], ["Re", "6c", 0, 0, 0.3942], ["O", "9e", 0.5, 0, 0], ["O", "18h", 0.1609, 0.8391, 0.5585]], "relaxed_in": "r²SCAN", "starting_structure": "a calculated one, made by putting other elements into a structure from the Materials Project or the Crystallography Open Database and relaxing it with the learned potential PET-OMat"}, "values": {"band_gap_eV": 0.2, "gap_type": "direct", "least_direct_gap_eV": 0.2, "band_gap_with_spin_orbit_eV": null, "sizes_of_the_largest_moments_within_atomic_spheres_μB": {"Re": 0.37}}, "ground_state": {"method": "r²SCAN", "program": "dft", "energy_above_hull_meV_per_atom": 34, "band_gap_eV": 0.0, "band_gap_with_spin_orbit_eV": 0.0, "magnetic_order": "antiferromagnetic", "kind_of_order_is_decided_in_this_method": false}, "notes_on_the_results": {"notes": ["HSE06 can hold up moments and open a false gap in a compound of a 4d or 5d metal that is really a metal, as many ruthenates and molybdates are.", "The remaining notes are on the crystal's structure and ground state.", "The magnetic order is undecided, since the lowest states are too close to rank with confidence.", "In its magnetic order, a distortion strains the crystal by up to 0.3% and shifts atoms by up to 0.02 Å, which is averaged out in the structure that is given.", "The ground state's Fermi level lies about 0.7 eV above a gap of about 2.0 eV, with 4 electrons between them for every 28 atoms.", "The moments vanish in a run with spin–orbit coupling, so the magnetic order that is given may exist only without it."]}, "run_times": {"this_property": ["HSE06 single point with band energies, 2 runs (28 atoms, 50 k-points, spin-polarised): 4.5 min (bands at 5 k-points) and 5.4 min (bands at 12 k-points) on 16 vCPUs (Intel Xeon).", "HSE06 single point with band energies (28 atoms, 50 k-points, bands at 12 k-points, spin-polarised): 6.7 min on 32 vCPUs (Intel Xeon).", "PBEsol+U single point, 6 runs (28 atoms, 9 k-points, spin-polarised): 7 to 22 s each on 4 vCPUs, summing to 74 s.", "PBEsol+U search for the lowest filling of the orbitals (28 atoms, 9 k-points, spin-polarised, light settings): 4.4 min on 4 vCPUs (Intel Xeon).", "Together these used 6.6 vCPU-hours."]}}